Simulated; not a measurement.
{"material": "amorphous SiO₂/largely crystalline HfO₂ with an oxide layer of 75% Ce and 25% Sr", "family": "dipole layers between amorphous silica and largely crystalline hafnia", "design": {"dopant": "Sr", "codopant": "Ce", "share": 75}, "added_cations_1e14_per_cm2": {"Ce": 5.44, "Sr": 1.81}, "method": "Learned potentials made this structure. NEP89 quenched the two films, and PET-MAD relaxed them, and then, with every mass set to 25 u, melted the middle of the stack at 5000 K, held it at 3200 K for 4.5 ps, cooled it to 1400 K in 9 ps and then to 100 K, and relaxed it. r²SCAN at 500 eV (PAW, Γ point, dipole correction) then relaxed it for up to 12 steps, towards 0.12 eV/Å. Atoms tagged 0 stayed where the potentials put them, and those tagged 2 moved as one body. The undoped stacks' and crystalline oxides' values were calculated beforehand in the DFT code, with the same PAW files. A threshold shift is the vacuum step of a blank, which is the same stack with a layer of HfO₂, less this stack's.", "check_against_measurements": "This method missed its check: for six elements, differences between mean shifts were 0.32 V off, where 0.25 was allowed and predicting no change gives 0.44. That supports a large change's direction, and not its size. The other quantities are unchecked. No measured shift was compared for Ce. Measured with Sr alone, in other stacks: the most negative of five caps of unknown dose (Kirsch et al., Applied Physics Letters, 2008), whose shifts were 0.25 to 0.6 V in size (Sivasubramani et al., VLSI Symposium 2007).", "limits": "There is no silicon channel, gate metal or fixed charge, and the layer was put at the interface by hand. The potentials have no explicit long-range electrostatics. PET-MAD's energies favour large dipoles more than r²SCAN's do, so it probably exaggerates differences between layers. The slab's free faces can set its gap. The melt's height is fixed by an assumed volume for each oxide, which the added thickness mostly repeats.", "note": "This is one small glass. Its step scatters from glass to glass by 0.6 to 1.2 V, depending on the layer, so only the mean of many is a prediction. A state's shares are as the DFT code divides it among the atoms, and another division would give other shares.", "zero_of_the_shifts": "The blank only adds HfO₂ to HfO₂, which should shift nothing, yet its vacuum step lies 0.26 ± 0.05 V from that of the stack with no layer, for an unknown cause. So the zero of these shifts is unsure by about that much, and those from the blank were mostly more negative than the measured ones.", "threshold_shift_of_all_cells_V": {"mean": -0.599, "standard_error": 0.063, "cells": 122, "mean_from_the_stack_with_no_layer": -0.347}, "r2SCAN": {"vacuum_step_hafnia_less_silica_eV": -1.746, "slab_gap_eV": 1.584, "highest_filled_state_shares": {"Si": 0.0, "O": 0.82, "Hf": 0.02, "Sr": 0.0, "Ce": 0.15}, "lowest_empty_state_shares": {"Si": 0.0, "O": 0.05, "Hf": 0.0, "Sr": 0.0, "Ce": 0.95}, "threshold_shift_V": -0.119, "largest_force_left_eV_per_angstrom": 0.098, "dopants": {"Ce": {"effective_coordination_number": 5.44, "oxygen_bond_angstrom": 2.246, "share_of_its_oxygens_on_Si": 0.39, "share_of_its_oxygens_on_Hf": 0.57}, "Sr": {"effective_coordination_number": 5.3, "oxygen_bond_angstrom": 2.642, "share_of_its_oxygens_on_Si": 0.6, "share_of_its_oxygens_on_Hf": 0.6}}, "Si_O_Si_bridges": 40, "oxygens_on_one_Si": 16, "O_O_bonds": 0}, "structure_from_the_learned_potentials": {"cell_angstrom": [10.5, 10.5, 30.0], "elements": "Si O O O O Si O Si O O O O O O O O Si O O O O Si Si O Si Si Si Si O O O O O O O O O Si O O O Si Si O O O Si O Si Si Si Si O O Si O O O O O O O Si Si O O Si Si O Si O O O O O O O Hf O O O O O O Hf Hf Hf Hf Hf Hf Hf O O Hf Hf Hf Hf Hf Hf Hf Hf Hf Hf O O O O O Hf O O O Hf O O Hf O O O O O O O O O O O O O Hf O O Hf O O O O O Hf O O O O O Sr Sr O O Ce O O Ce O O O O O O O Ce O O Ce O Ce Ce", "tags": "0000011001100101111111111000100010000001101111100111010010010100111111102211121211121211122221211111122122122111212211122212221222112222111221121111111111111111111111", "positions_angstrom": [[9.438, 1.567, 7.622], [3.667, 6.087, 7.781], [10.252, 8.343, 6.001], [7.912, 2.169, 7.775], [0.241, 3.894, 8.903], [10.052, 0.087, 12.945], [4.717, 1.558, 11.752], [0.986, 3.529, 7.53], [6.335, 0.138, 7.536], [7.839, 8.037, 10.712], [8.015, 9.43, 15.603], [3.45, 8.221, 9.305], [4.907, 9.695, 5.644], [2.972, 9.573, 13.359], [9.073, 8.654, 8.501], [1.346, 7.055, 13.139], [10.439, 7.592, 12.573], [6.413, 10.196, 11.029], [10.356, 7.915, 10.966], [6.25, 0.735, 14.624], [0.818, 0.847, 13.601], [5.314, 6.085, 11.24], [6.759, 8.745, 11.681], [9.237, 6.551, 13.027], [10.066, 4.879, 9.991], [6.342, 1.71, 7.892], [2.511, 9.424, 8.714], [1.383, 8.343, 6.205], [4.188, 4.971, 15.039], [2.467, 2.821, 7.652], [5.47, 8.047, 7.585], [5.261, 2.635, 7.075], [8.139, 4.101, 13.22], [9.355, 0.16, 6.841], [1.267, 4.969, 6.856], [10.402, 2.577, 6.766], [9.43, 6.233, 9.241], [3.481, 10.419, 6.056], [10.253, 1.352, 9.016], [1.729, 10.221, 9.861], [5.386, 6.404, 9.66], [2.72, 5.62, 6.535], [2.089, 1.178, 18.321], [8.776, 4.099, 10.61], [5.902, 1.793, 9.436], [6.425, 4.94, 11.517], [9.072, 5.222, 13.957], [7.583, 8.795, 6.256], [6.082, 9.27, 6.721], [6.078, 1.308, 10.957], [4.935, 0.603, 15.645], [9.188, 7.728, 9.835], [2.229, 6.995, 5.771], [1.551, 1.953, 11.046], [9.071, 9.065, 6.912], [2.196, 9.582, 5.486], [0.021, 4.626, 14.4], [1.453, 8.596, 7.811], [3.56, 4.339, 5.868], [5.649, 7.552, 11.951], [3.37, 10.364, 7.697], [10.047, 0.265, 11.338], [4.518, 7.212, 8.594], [3.714, 2.834, 6.555], [8.671, 0.624, 13.611], [9.566, 3.035, 16.646], [7.503, 10.234, 14.315], [7.618, 3.858, 11.688], [0.631, 5.137, 11.178], [0.635, 0.891, 10.282], [7.18, 2.303, 11.619], [3.457, 1.497, 5.625], [0.275, 9.912, 22.488], [3.779, 2.138, 22.696], [2.233, 3.121, 13.63], [1.476, 4.871, 16.555], [8.353, 5.453, 15.398], [7.278, 0.666, 24.076], [5.365, 1.602, 16.893], [7.274, 9.912, 22.489], [5.773, 0.633, 19.945], [5.441, 3.349, 20.748], [0.7, 1.327, 19.242], [5.526, 7.072, 24.507], [7.315, 4.701, 20.326], [3.777, 0.664, 24.075], [5.365, 2.251, 18.8], [7.354, 9.969, 20.359], [3.424, 5.341, 16.797], [2.026, 8.503, 22.972], [9.027, 3.256, 22.992], [9.025, 4.63, 24.461], [2.028, 1.816, 24.512], [9.064, 7.304, 19.295], [5.527, 8.502, 22.972], [0.093, 10.196, 20.411], [9.177, 2.343, 18.749], [9.525, 9.755, 16.858], [10.018, 5.082, 16.714], [3.864, 4.707, 20.245], [3.972, 9.978, 20.326], [7.276, 5.922, 24.086], [3.776, 5.923, 24.086], [5.595, 8.773, 20.883], [9.026, 7.071, 24.507], [5.525, 9.877, 24.439], [2.024, 3.925, 20.775], [2.024, 4.63, 24.46], [5.527, 3.254, 22.993], [0.645, 8.541, 16.238], [2.109, 2.336, 17.229], [3.404, 1.276, 19.341], [0.276, 5.922, 24.085], [10.081, 4.292, 18.65], [3.774, 4.662, 22.507], [0.277, 0.666, 24.075], [8.591, 0.727, 17.801], [7.499, 8.659, 18.836], [2.004, 9.306, 20.65], [0.275, 4.664, 22.505], [5.526, 4.631, 24.46], [7.277, 4.664, 22.506], [9.055, 3.422, 20.804], [0.277, 2.141, 22.696], [9.029, 9.875, 24.44], [2.025, 7.072, 24.505], [2.172, 10.189, 17.691], [3.776, 7.386, 22.69], [0.275, 7.385, 22.688], [9.027, 8.501, 22.972], [7.511, 5.987, 18.768], [8.913, 5.958, 20.817], [2.028, 3.255, 22.992], [9.027, 1.814, 24.514], [7.276, 7.385, 22.689], [7.278, 2.14, 22.697], [2.966, 7.306, 16.424], [5.549, 5.873, 20.451], [0.196, 4.88, 20.448], [5.529, 1.815, 24.514], [2.027, 9.877, 24.44], [0.638, 6.713, 19.786], [8.881, 0.82, 20.375], [3.772, 9.911, 22.487], [5.065, 7.463, 14.701], [6.417, 3.979, 15.788], [9.075, 8.758, 20.913], [10.177, 9.015, 13.329], [2.889, 1.169, 12.65], [3.976, 8.743, 18.835], [3.546, 1.151, 14.962], [2.06, 5.037, 12.808], [4.64, 9.542, 15.905], [10.293, 9.117, 18.746], [7.241, 3.151, 18.764], [4.284, 3.897, 18.36], [3.289, 6.154, 18.913], [3.911, 5.621, 11.836], [9.774, 6.88, 17.492], [1.834, 7.916, 18.266], [5.44, 6.199, 16.925], [7.065, 9.052, 13.257], [0.912, 2.5, 15.438], [0.247, 0.555, 16.029], [5.617, 7.262, 18.696], [2.195, 9.51, 15.285]]}, "structure_after_r2SCAN": {"cell_angstrom": [10.5, 10.5, 30.0], "elements": "Si O O O O Si O Si O O O O O O O O Si O O O O Si Si O Si Si Si Si O O O O O O O O O Si O O O Si Si O O O Si O Si Si Si Si O O Si O O O O O O O Si Si O O Si Si O Si O O O O O O O Hf O O O O O O Hf Hf Hf Hf Hf Hf Hf O O Hf Hf Hf Hf Hf Hf Hf Hf Hf Hf O O O O O Hf O O O Hf O O Hf O O O O O O O O O O O O O Hf O O Hf O O O O O Hf O O O O O Sr Sr O O Ce O O Ce O O O O O O O Ce O O Ce O Ce Ce", "tags": "0000011001100101111111111000100010000001101111100111010010010100111111102211121211121211122221211111122122122111212211122212221222112222111221121111111111111111111111", "positions_angstrom": [[9.438, 1.567, 7.622], [3.667, 6.087, 7.781], [10.252, 8.343, 6.001], [7.912, 2.169, 7.775], [0.241, 3.894, 8.903], [10.073, 0.167, 12.926], [4.782, 1.646, 11.752], [0.986, 3.529, 7.53], [6.335, 0.138, 7.536], [7.868, 8.061, 10.712], [8.0, 9.554, 15.565], [3.45, 8.221, 9.305], [4.907, 9.695, 5.644], [3.037, 9.654, 13.265], [9.073, 8.654, 8.501], [1.351, 7.172, 13.118], [10.443, 7.683, 12.53], [6.411, 10.217, 10.986], [10.387, 7.981, 10.924], [6.261, 0.868, 14.549], [0.866, 0.891, 13.569], [5.35, 6.106, 11.229], [6.785, 8.783, 11.659], [9.237, 6.636, 12.95], [10.073, 4.891, 9.979], [6.342, 1.71, 7.892], [2.511, 9.424, 8.714], [1.383, 8.343, 6.205], [4.252, 5.099, 14.983], [2.467, 2.821, 7.652], [5.47, 8.047, 7.585], [5.261, 2.635, 7.075], [8.156, 4.169, 13.193], [9.355, 0.16, 6.841], [1.267, 4.969, 6.856], [10.402, 2.577, 6.766], [9.43, 6.233, 9.241], [3.481, 10.419, 6.056], [10.253, 1.352, 9.016], [1.741, 10.232, 9.859], [5.412, 6.422, 9.651], [2.72, 5.62, 6.535], [2.126, 1.351, 18.217], [8.794, 4.108, 10.596], [5.904, 1.818, 9.43], [6.426, 4.927, 11.492], [9.086, 5.319, 13.89], [7.583, 8.795, 6.256], [6.082, 9.27, 6.721], [6.115, 1.338, 10.944], [4.946, 0.733, 15.573], [9.206, 7.736, 9.822], [2.229, 6.995, 5.771], [1.584, 2.003, 10.975], [9.071, 9.065, 6.912], [2.196, 9.582, 5.486], [0.038, 4.732, 14.322], [1.453, 8.596, 7.811], [3.56, 4.339, 5.868], [5.708, 7.563, 11.957], [3.37, 10.364, 7.697], [10.072, 0.331, 11.328], [4.518, 7.212, 8.594], [3.714, 2.834, 6.555], [8.698, 0.726, 13.582], [9.587, 3.195, 16.552], [7.506, 10.352, 14.268], [7.638, 3.869, 11.666], [0.624, 5.196, 11.162], [0.661, 0.917, 10.258], [7.249, 2.303, 11.597], [3.457, 1.497, 5.625], [0.308, 10.156, 22.386], [3.813, 2.382, 22.594], [2.239, 3.227, 13.558], [1.52, 5.036, 16.435], [8.385, 5.604, 15.329], [7.312, 0.91, 23.974], [5.368, 1.756, 16.808], [7.307, 10.156, 22.387], [5.809, 0.823, 19.819], [5.468, 3.548, 20.639], [0.737, 1.519, 19.133], [5.559, 7.317, 24.405], [7.341, 4.909, 20.221], [3.811, 0.909, 23.973], [5.392, 2.437, 18.704], [7.392, 10.176, 20.254], [3.468, 5.501, 16.717], [2.06, 8.748, 22.87], [9.06, 3.501, 22.89], [9.058, 4.875, 24.359], [2.061, 2.06, 24.41], [9.098, 7.493, 19.206], [5.56, 8.747, 22.87], [0.134, 10.399, 20.306], [9.191, 2.522, 18.656], [9.529, 9.922, 16.796], [10.07, 5.241, 16.635], [3.903, 4.915, 20.143], [4.005, 10.181, 20.227], [7.309, 6.167, 23.984], [3.809, 6.167, 23.984], [5.637, 8.994, 20.78], [9.059, 7.316, 24.405], [5.558, 10.121, 24.337], [2.064, 4.137, 20.688], [2.058, 4.875, 24.359], [5.561, 3.499, 22.891], [0.66, 8.702, 16.181], [2.17, 2.499, 17.113], [3.434, 1.465, 19.246], [0.309, 6.166, 23.983], [10.149, 4.448, 18.548], [3.808, 4.907, 22.405], [0.311, 0.91, 23.973], [8.584, 0.902, 17.724], [7.538, 8.855, 18.744], [2.033, 9.516, 20.561], [0.309, 4.908, 22.403], [5.559, 4.875, 24.358], [7.31, 4.909, 22.404], [9.084, 3.634, 20.7], [0.31, 2.385, 22.594], [9.063, 10.12, 24.338], [2.058, 7.316, 24.403], [2.195, 10.36, 17.604], [3.81, 7.63, 22.588], [0.309, 7.63, 22.586], [9.06, 8.746, 22.87], [7.546, 6.18, 18.674], [8.952, 6.154, 20.721], [2.062, 3.499, 22.89], [9.061, 2.059, 24.412], [7.309, 7.63, 22.587], [7.312, 2.385, 22.596], [2.995, 7.464, 16.313], [5.581, 6.08, 20.349], [0.234, 5.069, 20.344], [5.563, 2.059, 24.412], [2.061, 10.122, 24.338], [0.682, 6.894, 19.69], [8.92, 1.03, 20.271], [3.805, 10.155, 22.385], [5.159, 7.602, 14.656], [6.468, 4.122, 15.775], [9.108, 8.974, 20.816], [10.158, 9.091, 13.303], [2.925, 1.271, 12.582], [3.991, 8.927, 18.76], [3.548, 1.254, 14.888], [2.073, 5.161, 12.776], [4.688, 9.671, 15.851], [10.316, 9.302, 18.661], [7.263, 3.353, 18.644], [4.314, 4.088, 18.254], [3.326, 6.345, 18.813], [3.934, 5.682, 11.814], [9.834, 7.029, 17.42], [1.87, 8.102, 18.168], [5.492, 6.373, 16.84], [7.072, 9.15, 13.227], [0.931, 2.622, 15.349], [0.227, 0.714, 15.966], [5.651, 7.476, 18.597], [2.206, 9.605, 15.155]]}, "run_times": ["melt and quench of 2 cells with the learned potential PET-MAD, 64 runs (166 atoms): 2,033 to 5,588 s each on 4 vCPUs (AMD EPYC, Intel Xeon).", "r²SCAN relaxation, 128 runs (166 atoms): 487 to 14,001 s each on 16 vCPUs (AMD EPYC, Intel Xeon).", "HSE06 single point, 4 runs (166 atoms): 531 to 1,068 s each on 16 vCPUs (AMD EPYC, Intel Xeon)."]}